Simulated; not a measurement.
{"formula": "TiTaBi", "space_group": "P4/nmm", "property": "optical response and colour of a metal", "method": {"name": "r²SCAN+rVV10", "program": "dft", "known_error": "In our tests on 21 metals, its reflectance near 633 nm missed the measured one by 4 percentage points in the median, but by 19 to 28 in copper, TiN and AuAl₂, and in an earlier test by 38 in VN."}, "notes": ["The spectrum is that of independent particles, without local fields or spin–orbit coupling. The free electrons' damping isn't calculated, but taken as 0.1 eV. The transitions between bands are smeared by 0.1 eV, and their lifetimes, which would smooth peaks and dips, are left out.", "A reflectance is a flat surface's at normal incidence, and the colour is that of its mirror reflection in daylight. They and ε are means over polarisations. The film is free-standing and has that mean ε, and the sunlight is AM1.5G. The sphere is far smaller than the wavelength, and a value for a range is a mean over photon energy. The dip is the lowest clear local minimum from 390 to 750 nm, and its place is only rough.", "Local fields would change ε most for light polarised perpendicular to its layers.", "The lowest plasmon is taken as the first energy at which ε₁ rises through zero with an ε₂ under 2, or under 5 if that zero is sharp. The strongest peak of energy loss can lie far higher. Over 8 eV ε₁ often grazes zero, so the plasmon can be many eV wide, and another zero could have counted. Its energy hasn't been tested against measurement."], "caution": "The crystal's structure or ground state is in some doubt; see the notes after the results.", "structure": {"origin_choice": 2, "cell": {"a": 3.394, "c": 11.442}, "sites": [["Ti", "2c", 0.25, 0.25, 0.1976], ["Ta", "2c", 0.25, 0.25, 0.9326], ["Bi", "2c", 0.25, 0.25, 0.6453]], "relaxed_in": "r²SCAN+rVV10", "starting_structure": "a calculated one from the Alexandria database"}, "values": {"unscreened_plasma_energy_of_free_electrons_eV": 4.67, "least_unscreened_plasma_energy_over_polarisations_eV": 1.25, "polarisation_of_plasmon_and_onset": "across c", "lowest_plasmon_eV": 18.4, "interband_onset_eV": null, "reflectance_percent": {"450 nm": 49, "550 nm": 43, "633 nm": 45, "650 nm": 49}, "permittivity_at_633_nm": {"ε1": 0.71, "ε2": 12}, "dip_in_reflectance": {"wavelength_nm": 600, "reflectance_percent": 42}, "interband_ε2": {"0.5 eV": 47, "0.75 eV": 38, "1 eV": 43, "1.25 eV": 25, "1.5 eV": 23, "2 eV": 11, "3 eV": 17, "5 eV": 11}, "colour_CIELAB": {"L*": 72, "a*": 3, "b*": -6, "C*": 6}, "sunlight_absorbed_by_an_opaque_piece_percent": 43, "daylight_through_a_10_nm_film_percent": 32, "width_of_hyperbolic_range_eV": 0.17, "absorption_of_a_small_sphere_in_water_um2_per_um3": {"400 to 700 nm": 13, "700 to 1350 nm": 5.3}, "mean_interband_ε2_from_800_to_2500_nm": 34}, "ground_state": {"method": "r²SCAN+rVV10", "program": "dft", "energy_above_hull_meV_per_atom": 51, "magnetic_order": "none"}, "notes_on_the_results": {"notes": ["The free electrons' plasma energy is 4.67 eV (5.6 across c and 1.3 along c). The plasmon is given for light polarised across c, where the crystal conducts best. That polarisation's ε₁ first rises through zero at 2.01 eV, but with an ε₂ of 12 that is too damped to count as a plasmon. The lowest zero that is sharp, or has little loss, is the plasmon at 18.40 eV.", "Up to 8 eV, the mean ε₂ of the transitions between bands has a local peak of 19 at 2.8 eV. For light polarised across c, the ε₂ of the transitions between bands is already over 1 at 0.3 eV, the lowest energy that is looked at, so no onset is given. A clear window, in which it stays under 1 just above the plasmon, is looked for only where the plasmon lies under 5 eV.", "At 633 nm, by axis, ε is −1.9 + 12i across c and 5.8 + 12i along c. Depending on the polarisation, it reflects 48% across c and 39% along c, a contrast of 9 points.", "Between 0.5 and 5 eV, a small sphere of it in water absorbs with its most prominent peak at 1.96 eV, where its cross-section for each volume is 15 μm² per μm³ and ε is −1.8 + 12i for the polarisation that absorbs most. By 5 eV that cross-section has risen further, to 49. The sphere's plasmon needs ε₁ near −3.5 and a small ε₂.", "From 0.3 eV, the lowest energy that is looked at, to 0.47 eV the crystal is hyperbolic: ε₁ is negative for one polarisation and positive for another, and in both larger in size than ε₂. The loss matters least at 0.30 eV, where ε is −273 + 163i across c and 55 + 27i along c. Its upper end is set by the positive ε₁, and just beyond it ε is 54 + 55i along c.", "The remaining notes are on the crystal's structure and ground state.", "The crystal's relaxation moved far from the starting structure.", "The crystal's relaxation began in space group P2_1/m with 6 atoms in the primitive cell, and ended within 0.03 Å of the higher symmetry of space group P4/nmm."]}, "run_times": {"this_property": ["r²SCAN+rVV10 single point with independent-particle optics (6 atoms, 448 k-points, 112-point k-mesh for the optics, 100 bands, k·p interpolation between the k-points): 82 s on 4 vCPUs (AMD EPYC)."]}}